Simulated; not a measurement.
{"formula": "AlPO4", "space_group": "P2_1", "property": "infrared spectrum", "method": {"name": "r²SCAN, from the harmonic vibrations at Γ and the Born charges", "program": "dft", "known_error": "In our tests of r²SCAN on 200 measured infrared and Raman lines of 41 crystals, half of the frequencies were within 1.6% and nine in ten within 7%, soft ones worst, but no intensity was compared with a measurement."}, "notes": ["By symmetry, the optical modes are 17A + 16B, seen in both Raman and infrared spectra.", "Only a few kinds of bond are examined in naming a mode's motion, so it may also stretch others.", "The lines are at their harmonic, transverse frequencies. Stability away from Γ wasn't calculated. Intensities are areas, averaged over directions and for a mole of the formula as it's written. A relative one has the largest as 100. Brackets give the direction of the field that is absorbed. Only the main shares of the kinetic energy are given.", "The remaining notes are on the crystal's structure and ground state.", "A real form can lie above another if it is made at high pressure or temperature. DFT can also misrank two forms, as r²SCAN puts rutile above anatase, and hcp Co above bcc.", "The gap in r²SCAN is typically 20 to 30% too narrow, by our tests."], "caution": "Some of these results are doubtful; see the notes after them.", "structure": {"cell": {"a": 5.091, "b": 8.316, "c": 4.984, "beta": 119.2}, "sites": [["Al", "2a", 0.1709, 0, 0.4251], ["P", "2a", 0.1738, 0.3741, 0.247], ["O", "2a", -0.0557, 0.3855, 0.9057], ["O", "2a", 0.0805, 0.482, 0.4346], ["O", "2a", 0.1923, 0.2005, 0.3494], ["O", "2a", 0.52, 0.9296, 0.7043]], "relaxed_in": "r²SCAN", "starting_structure": "a measured one from the Crystallography Open Database"}, "values": {"infrared_active_lines": 33, "strongest_line_cm-1": 1107, "its_intensity_km_per_mol": 1048, "total_intensity_km_per_mol": 4523, "highest_polar_longitudinal_frequency_cm-1": 1282, "lines": [{"frequency_cm-1": 45, "symmetry": "A (∥ b)", "relative_intensity": 0, "raman_active": true, "kinetic_energy": "O 62%, P 20%, Al 18%", "motion": "shifts PO₄ groups"}, {"frequency_cm-1": 51, "symmetry": "B (⊥ b)", "relative_intensity": 0, "raman_active": true, "kinetic_energy": "O 99%", "motion": "turns PO₄ groups"}, {"frequency_cm-1": 80, "symmetry": "A (∥ b)", "relative_intensity": 0, "raman_active": true, "kinetic_energy": "O 71%, P 16%"}, {"frequency_cm-1": 111, "symmetry": "B (⊥ b)", "relative_intensity": 0, "raman_active": true, "kinetic_energy": "O 97%", "motion": "turns PO₄ groups"}, {"frequency_cm-1": 170, "symmetry": "A (∥ b)", "relative_intensity": 0, "raman_active": true, "kinetic_energy": "O 84%", "motion": "turns PO₄ groups"}, {"frequency_cm-1": 202, "symmetry": "B (⊥ b)", "relative_intensity": 0, "raman_active": true, "kinetic_energy": "O 84%", "motion": "turns PO₄ groups"}, {"frequency_cm-1": 210, "symmetry": "A (∥ b)", "relative_intensity": 0, "raman_active": true, "kinetic_energy": "O 84%", "motion": "turns PO₄ groups"}, {"frequency_cm-1": 261, "symmetry": "A (∥ b)", "relative_intensity": 1, "raman_active": true, "kinetic_energy": "O 96%", "motion": "turns PO₄ groups"}, {"frequency_cm-1": 309, "symmetry": "B (⊥ b)", "relative_intensity": 0, "raman_active": true, "kinetic_energy": "O 80%, P 17%", "motion": "shifts PO₄ groups"}, {"frequency_cm-1": 356, "symmetry": "A (∥ b)", "relative_intensity": 1, "raman_active": true, "kinetic_energy": "O 82%, Al 18%", "motion": "bends PO₄ groups"}, {"frequency_cm-1": 391, "symmetry": "B (⊥ b)", "relative_intensity": 0, "raman_active": true, "kinetic_energy": "O 99%", "motion": "bends PO₄ groups"}, {"frequency_cm-1": 393, "symmetry": "A (∥ b)", "relative_intensity": 0, "raman_active": true, "kinetic_energy": "O 86%", "motion": "bends PO₄ groups"}, {"frequency_cm-1": 406, "symmetry": "B (⊥ b)", "relative_intensity": 14, "raman_active": true, "kinetic_energy": "O 70%, Al 30%", "motion": "bends PO₄ groups"}, {"frequency_cm-1": 431, "symmetry": "A (∥ b)", "relative_intensity": 12, "raman_active": true, "kinetic_energy": "O 59%, Al 35%"}, {"frequency_cm-1": 432, "symmetry": "B (⊥ b)", "relative_intensity": 18, "raman_active": true, "kinetic_energy": "Al 46%, O 42%"}, {"frequency_cm-1": 458, "symmetry": "A (∥ b)", "relative_intensity": 16, "raman_active": true, "kinetic_energy": "O 57%, Al 34%", "motion": "bends PO₄ groups"}, {"frequency_cm-1": 472, "symmetry": "A (∥ b)", "relative_intensity": 1, "raman_active": true, "kinetic_energy": "O 75%, Al 15%", "motion": "bends PO₄ groups"}, {"frequency_cm-1": 473, "symmetry": "B (⊥ b)", "relative_intensity": 18, "raman_active": true, "kinetic_energy": "O 80%", "motion": "bends PO₄ groups"}, {"frequency_cm-1": 486, "symmetry": "B (⊥ b)", "relative_intensity": 15, "raman_active": true, "kinetic_energy": "Al 47%, O 46%"}, {"frequency_cm-1": 660, "symmetry": "B (⊥ b)", "relative_intensity": 1, "raman_active": true, "kinetic_energy": "P 39%, O 31%, Al 30%", "motion": "bends PO₄ groups"}, {"frequency_cm-1": 696, "symmetry": "A (∥ b)", "relative_intensity": 3, "raman_active": true, "kinetic_energy": "Al 40%, P 39%, O 21%", "motion": "stretches Al–O"}, {"frequency_cm-1": 713, "symmetry": "B (⊥ b)", "relative_intensity": 7, "raman_active": true, "kinetic_energy": "Al 37%, P 32%, O 31%", "motion": "stretches Al–O"}, {"frequency_cm-1": 713, "symmetry": "A (∥ b)", "relative_intensity": 1, "raman_active": true, "kinetic_energy": "Al 37%, P 32%, O 31%", "motion": "stretches Al–O"}, {"frequency_cm-1": 726, "symmetry": "A (∥ b)", "relative_intensity": 4, "raman_active": true, "kinetic_energy": "P 34%, Al 34%, O 32%", "motion": "stretches Al–O"}, {"frequency_cm-1": 745, "symmetry": "B (⊥ b)", "relative_intensity": 5, "raman_active": true, "kinetic_energy": "O 40%, Al 32%, P 28%", "motion": "bends PO₄ groups"}, {"frequency_cm-1": 1104, "symmetry": "A (∥ b)", "relative_intensity": 13, "raman_active": true, "kinetic_energy": "O 71%, P 28%", "motion": "stretches P–O antisymmetrically"}, {"frequency_cm-1": 1107, "symmetry": "B (⊥ b)", "relative_intensity": 100, "raman_active": true, "kinetic_energy": "O 68%, P 31%", "motion": "stretches P–O antisymmetrically"}, {"frequency_cm-1": 1111, "symmetry": "A (∥ b)", "relative_intensity": 15, "raman_active": true, "kinetic_energy": "O 72%, P 27%", "motion": "stretches P–O antisymmetrically"}, {"frequency_cm-1": 1114, "symmetry": "A (∥ b)", "relative_intensity": 20, "raman_active": true, "kinetic_energy": "O 80%, P 19%", "motion": "stretches P–O"}, {"frequency_cm-1": 1115, "symmetry": "B (⊥ b)", "relative_intensity": 97, "raman_active": true, "kinetic_energy": "O 68%, P 31%", "motion": "stretches P–O antisymmetrically"}, {"frequency_cm-1": 1151, "symmetry": "B (⊥ b)", "relative_intensity": 0, "raman_active": true, "kinetic_energy": "O 91%", "motion": "stretches P–O symmetrically"}, {"frequency_cm-1": 1164, "symmetry": "A (∥ b)", "relative_intensity": 61, "raman_active": true, "kinetic_energy": "O 85%", "motion": "stretches P–O"}, {"frequency_cm-1": 1264, "symmetry": "B (⊥ b)", "relative_intensity": 4, "raman_active": true, "kinetic_energy": "O 71%, P 28%", "motion": "stretches P–O antisymmetrically"}]}, "ground_state": {"method": "r²SCAN", "program": "dft", "energy_above_hull_meV_per_atom": 10, "magnetic_order": "none"}, "notes_on_the_results": {"notes": ["The second strongest line, at 1115 cm⁻¹, is 97% as strong as the strongest, so a small error could make them change places.", "The Born charges, as means over directions and each element's atoms, are 2.88 for Al, 3.56 for P and −1.61 for O. A line's dipole needn't follow from the mean Born charges, since their principal values run from −2.99 to −0.97 for O.", "The remaining notes are on the crystal's structure and ground state.", "The crystal's relaxation moved far from the starting structure.", "The crystal lies 10 meV per atom above another structure of this formula, a measured one (COD 9010367) in space group P3_121."]}, "run_times": {"this_property": ["r²SCAN DFPT Γ-point phonons, permittivity and Born charges with their ground state (12 atoms, 48 k-points, further k-points of its own for the field's response): 20 s on 16 vCPUs (AMD EPYC)."]}}